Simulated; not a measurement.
{"formula": "Al(OH)3", "space_group": "P2_12_12_1", "property": "Bader charges", "method": {"name": "r²SCAN, with Bader's analysis of the density", "program": "our DFT code", "known_error": "In our tests on over 100 crystals, our DFT code's and VASP's mean charges of an element differed by 0.01 e in the median, and by about 0.3 e at most, in perchlorates, where our DFT code's match a calculation with all the electrons."}, "notes": ["A Bader charge is not an oxidation state: in a salt it's usually smaller, and in an alloy it also counts how the atoms share the space.", "Our own script averages the atoms' charges, and gives any maximum of the density on a bond between two like atoms of a non-metal or metalloid to those atoms.", "The remaining notes are on the crystal's structure and ground state.", "The gap in r²SCAN is typically 20 to 30% too narrow, by our tests."], "values": {"mean_charges_e": {"Al": 2.6, "O": -1.48, "H": 0.62}, "mean_basin_volumes_Å3": {"Al": 3.2, "O": 13.0, "H": 1.5}}, "structure": {"cell": {"a": 5.055, "b": 5.12, "c": 7.238}, "sites": [["Al", "4a", 0.2477, -0.0002, 0.4995], ["O", "4a", 0.07, 0.3163, 0.4373], ["O", "4a", 0.0826, 0.3194, 0.0569], ["O", "4a", 0.1352, 0.0357, 0.75], ["H", "4a", 0.0362, 0.1987, 0.7531], ["H", "4a", 0.0779, 0.3294, 0.3017], ["H", "4a", 0.2112, 0.4556, 0.0222]], "relaxed_in": "r²SCAN", "starting_structure": "a calculated one from the Materials Project"}, "ground_state": {"method": "r²SCAN", "program": "our DFT code", "energy_above_hull_meV_per_atom": 0, "magnetic_order": "none"}, "run_times": {"this_property": ["Our DFT code, r²SCAN single point with Bader charges (28 atoms, 192 k-points): 8 s on 16 vCPUs (AMD EPYC)."]}}